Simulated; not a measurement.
{"formula": "BeSnP2", "space_group": "I-42d", "property": "point defect", "of": {"defect": "Sn vacancy"}, "method": {"name": "HSE06 supercell at one k-point, with the atoms held where r²SCAN left them after a search in PBEsol, and corrected for its size", "program": "VASP 6.6.1, with our DFT code for the band gap and the permittivities, and pydefect 0.10.1 for the correction", "known_error": "This sort of defect wasn't checked systematically, but donors' levels deeper than 0.1 eV were 0.3 eV from measured ones on average, and anion vacancies' 0.5 eV."}, "notes": ["Charges from +2 to −4 were calculated, in a supercell of 48 atoms whose images lie 10.1 Å apart. There, at one mean-value k-point, away from Γ, VASP relaxed 46 defect structures with PBEsol, and then, with r²SCAN, the best at each charge that the defect held. A relaxation stops, often at its first step in the second functional, once it is predicted to gain under 4 meV more in the first or 8 meV in the second, and that gain is counted. One that runs out of steps may have up to 50 meV left. The size correction (after Kumagai and Oba) uses a static permittivity of 11.7 to 11.8 by axis.", "The remaining notes are on the crystal's structure and ground state.", "The gap in r²SCAN is typically 20 to 30% too narrow, by our tests."], "caution": "Some of these results are doubtful; see the notes after them.", "values": {"host_band_gap_eV": 1.64, "stable_charges": [2, 1, 0], "further_charges_may_be_stable": true, "transition_levels": [{"charges": "+2/+1", "above_valence_band_eV": 0.11, "below_conduction_band_eV": 1.53}, {"charges": "+1/0", "above_valence_band_eV": 0.37, "below_conduction_band_eV": 1.27}]}, "structure": {"cell": {"a": 5.408, "c": 10.874}, "sites": [["Be", "4a", 0, 0, 0], ["Sn", "4b", 0, 0, 0.5], ["P", "8d", 0.1986, 0.25, 0.125]], "relaxed_in": "r²SCAN", "starting_structure": "a calculated one from the Materials Project"}, "ground_state": {"method": "r²SCAN", "program": "our DFT code", "energy_above_hull_meV_per_atom": 5, "magnetic_order": "none"}, "notes_on_the_results": {"notes": ["VASP then ran HSE06 on three of the defect's structures and on the perfect cell, with the atoms held. Those are the states that were stable in r²SCAN or might become so, and the hybrid hasn't tested any other charge. The valence-band top is the perfect cell's highest level, moved by r²SCAN's step from its k-point to the true top, and the gap of 1.6 eV is HSE06's by our DFT code. These values leave out spin–orbit coupling, which narrows the ground state's gap by 0.03 eV.", "As the Fermi level rises through the gap, the defect's charge goes from +2 to +1, then 0. (+2/+1) lies 0.11 eV above the valence-band top and 1.53 eV below the conduction-band bottom. (+1/0) lies 0.37 eV above the valence-band top and 1.27 eV below the conduction-band bottom. No negative state was found to be stable in the gap.", "Counting from the valence-band top, the study from r²SCAN's energies, in the same gap, has (+2/+1) at 0.02 eV; (+1/0) at 0.36 eV.", "At a charge of 0, one P atom nearby moves 2.6 Å, into the empty site, and then has 3 P at 2.27 Å. At a charge of +1, with one unpaired electron and 47% of the atoms' spin on one Sn, one P atom nearby moves 2.5 Å, into the empty site, and then has 3 P at 2.25 to 2.28 Å. At a charge of +2, one P atom nearby moves 2.5 Å, into the empty site, and then has 3 P at 2.25 to 2.28 Å.", "At a charge of −2 or above, the vacancy's holes can bond the anions around it in many ways. So further starting structures brought those anions together, or moved one towards the empty site. The most promising new structures, if any, were also relaxed in r²SCAN, and count where it finds them clearly lower. A still lower one isn't ruled out. That near the valence-band top, and at so high a charge, (+2/+1) may not lie in the gap at all, given the error of the correction for the cell's size.", "At a charge of 0, +1 and +2 it has in effect become P on Sn's site beside a vacancy of P. No barrier to that change was calculated, so a plain vacancy may persist, with other levels. Only the nearest neighbours are listed, so longer bonds may be left out.", "The study in r²SCAN has these doubts, which the hybrid hasn't tested. With the Fermi level at the conduction-band bottom, Be on Sn's site and a distant vacancy of Be together cost 1.4 eV less, so there this vacancy may turn into such a pair."]}, "run_times": {"this_property": ["Our DFT code, r²SCAN single point (8 atoms, 75 k-points): 6 s on 4 vCPUs (Intel Xeon Platinum 8488C).", "Our DFT code, HSE06 single point with band energies (8 atoms, 5×5×5 k-mesh, bands at 3 k-points): 62 s on 16 vCPUs (AMD EPYC).", "Our DFT code, r²SCAN single point with band energies (8 atoms, 147 k-points, bands at 4 k-points): 7 s on 4 vCPUs (AMD EPYC).", "Our DFT code, r²SCAN DFPT Γ-point phonons, permittivity and Born charges with their ground state (8 atoms, 147 k-points, 8×8×8 k-mesh for the density and further k-points of its own for the field's response): 29 s on 16 vCPUs (AMD EPYC).", "pydefect, finite-size charge corrections, 43 runs: 2 to 3 s each on 4 vCPUs, summing to 96 s.", "Its runs, timed or not, include those on the perfect crystal, and the semilocal search for the defect's structures."]}}